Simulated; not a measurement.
{"step": "Si–H + H₂O → Si–OH + H₂", "site": "a dangling bond on Si, backed by three Si", "place": "0.5 Å into the Si from interface 2, the lower (001) face of Si under Al₂O₃", "stack": "Al₂O₃ on Si(001)", "series": ["a molecule that takes the H off one passivated site (at H126, a dangling bond on Si, backed by three Si) in a stack of Al₂O₃ on Si(001), by the molecule", "water at one passivated site (at H126, a dangling bond on Si, backed by three Si) in a stack of Al₂O₃ on Si(001), by the passivant", "the step X–H + H₂O → X–OH + H₂ (X is the site's own atom), at the dangling bonds in a stack of Al₂O₃ on Si(001)"], "model": "The clean cell has 255 atoms and is 10.9 × 10.9 Å in the plane. It repeats 17 Å of Si and 15 Å of amorphous Al₂O₃, with no vacuum. The cell is a periodic stack of 17 Å of Si(001), at its own r²SCAN lattice in the plane, and 15 Å of amorphous Al₂O₃, of about 3.2 g/cm³. The channel's two faces have 24 Si–O and 4 Si–H bonds, and 2 Si–Si between their own atoms. The film has just enough oxygen to close every shell. The learned potentials NEP89 and PET-MAD melted the film and cooled it over about 110 ps, with restraints that kept the faces' chosen bonds, the layers and a small dipole, and kept it from crystallising. It was chosen from several such quenches for a clean gap and a weak field in the channel, in r²SCAN. r²SCAN made and undid 12 defects in it, to let it settle, and relaxed its atoms and its period. A real interface has many local structures, and this is only one model. The disorder of so small a cell leaves a built-in field of about 0.7 V/nm in the film, in HSE06, which shifts its levels with depth.", "method": "Plane-wave PAW DFT in our DFT code, with waves that fade out about a cutoff of 510 eV and end at 561, the one k-point (¼, ¼, ¼) and 0.01 eV of Gaussian smearing. A model of springs sketched routes for this step, with its possible partners and the sides from which they meet. A learned potential followed those, and proposed 4 routes. The meta-GGA r²SCAN took a single point at each one's top, and relaxed the ends of each, with all atoms free in a fixed lattice. It ran a climbing-image nudged elastic band of five inner images on 4 of them, and the one with about the lowest top is given, with a preference for the named bonds and for low ends. The screened hybrid HSE06 then relaxed that route's ends and band again. The values in the double range-separated hybrid HISS are single points on HSE06's structures. The values in r²SCAN+rVV10 and the GGA RPBE are single points on r²SCAN's structures. The periodic images of each stage's fitted dipole are removed by this study's own model of layered dielectrics. Every functional's start, top and end were solved with a search for lower electronic states. This is one step at one site of one model, and another mechanism can be lower. The energies have no vibrations, tunnelling or temperature.", "known_errors": "Against 10 measured activation energies of H₂'s reaction with dangling bonds and of the H's loss, with zero-point terms, HSE06 was 0.35 eV off on average (16% of their size). That missed our marks, but beat predicting no change between like cases. The others' mean misses were: HISS 0.36 eV (17%), r²SCAN 0.39 eV (18%). At the Si and Ge of a channel, its barriers counted from H₂ in the gas were on average 0.33 eV too low (21%), and its energies to free an H atom 0.48 eV too high (18%). Some of the measured barriers count from H₂ dissolved in the oxide, which could move that first error by 0.1 eV (6%) either way. Those are all in Si, SiGe, SiC or SiO₂, and no other material's, passivant's or step's energy was checked. In 162 cases drawn at random, a wider search from another seed found a top over 0.1 eV lower in r²SCAN for 11, by up to 1.05 eV (65% of its barrier). In 124 cases, VASP's r²SCAN barrier on the same structures differed by 0.01 eV on average (0.9%).", "notes": ["In r²SCAN another route's start, with the reactants placed otherwise, lies 0.15 eV under this one's, so the barrier from there is that much higher.", "The two paths differ in whether O195–Al226 and Al136–O195 change, so some of the functionals' spread may come from that."], "conventions": "The reaction energy is the end's less the start's. Each is this route's own local minimum, with the reactants or the products side by side, and their lowest form can lie well under it. Atoms keep their numbers in the clean stack, but for added ones and the site's own H, which follow those, and z runs across the layers. Each near atom is given in one periodic image, so a bond may cross the cell's edge. An IAO charge is an atom's charge in our DFT code's intrinsic atomic orbitals.", "bonds_in_HSE06": {"broken": ["Si8–H256", "Al136–O257", "O195–Al226", "O257–H259"], "formed": ["Si8–O257", "Al136–O195", "H256–H259"]}, "barrier_eV": {"HSE06": 1.86, "HISS": 2.07, "r²SCAN": 1.75, "r²SCAN+rVV10": 1.73, "RPBE": 1.49}, "reverse_barrier_eV": {"HSE06": 2.14, "HISS": 2.33, "r²SCAN": 2.15, "r²SCAN+rVV10": 2.14, "RPBE": 2.0}, "reaction_energy_eV": {"HSE06": -0.28, "HISS": -0.26, "r²SCAN": -0.4, "r²SCAN+rVV10": -0.41, "RPBE": -0.51}, "eV over the neutral passivated site alone and H₂O in the gas": {"start": {"HSE06": -0.16, "HISS": -0.25, "r²SCAN": -0.37, "r²SCAN+rVV10": -0.58, "RPBE": 0.41}, "top": {"HSE06": 1.7, "HISS": 1.83, "r²SCAN": 1.38, "r²SCAN+rVV10": 1.16, "RPBE": 1.9}, "end": {"HSE06": -0.44, "HISS": -0.51, "r²SCAN": -0.76, "r²SCAN+rVV10": -0.99, "RPBE": -0.1}}, "agreement_of_the_functionals": {"spread_of_the_barrier": "0.58 eV, or 31% of HSE06's barrier", "all_give_the_reaction_energy_one_sign": true}, "paths": {"HSE06": {"distance_along_it_angstrom": [0.0, 1.43, 2.86, 4.4, 5.87, 7.17, 8.73], "uncorrected_energy_eV": [0.0, 0.33, 1.85, 0.22, -0.02, 0.01, -0.29], "lengths_angstrom": {"Si8–H256": [1.5, 1.51, 1.77, 2.94, 3.3, 3.31, 3.34], "Si8–O257": [3.37, 3.05, 1.91, 1.68, 1.67, 1.67, 1.66], "Al136–O195": [2.29, 1.97, 1.96, 1.96, 1.96, 1.97, 1.96], "Al136–O257": [2.01, 2.17, 3.11, 3.34, 3.44, 3.55, 3.53], "O195–Al226": [2.1, 2.68, 2.73, 2.73, 2.7, 2.67, 2.69], "H256–H259": [1.53, 1.49, 1.06, 0.74, 0.74, 0.74, 0.74], "O257–H259": [0.97, 0.97, 1.18, 2.08, 2.51, 2.5, 2.48]}}, "r²SCAN": {"distance_along_it_angstrom": [0.0, 1.17, 2.43, 4.05, 5.54, 6.86, 8.39], "uncorrected_energy_eV": [0.0, 0.35, 1.75, 0.13, -0.14, -0.1, -0.4], "lengths_angstrom": {"Si8–H256": [1.51, 1.51, 1.76, 2.98, 3.32, 3.35, 3.35], "Si8–O257": [3.27, 2.98, 1.94, 1.69, 1.67, 1.67, 1.67], "Al136–O257": [2.02, 2.2, 3.02, 3.27, 3.39, 3.53, 3.49], "H256–H259": [1.48, 1.48, 1.05, 0.74, 0.74, 0.74, 0.74], "O257–H259": [0.98, 0.98, 1.2, 2.1, 2.52, 2.5, 2.48]}}}, "hydrogen's_vibrations_in_r²SCAN": {"moving_atoms_with_all_others_held": ["H256", "H259"], "harmonic_modes_per_cm": {"start": [529, 579, 884, 1157, 2044, 3365], "top": ["1231i", 483, 884, 1242, 1691, 1754], "end": [272, 297, 359, 368, 496, 4382]}, "zero_point_energy_to_add_eV": {"barrier": {"H": -0.155, "D": -0.11}, "reverse_barrier": {"H": -0.007, "D": -0.005}, "reaction_energy": {"H": -0.148, "D": -0.105}}}, "rates": {"about": "Estimates as (kT/h) exp(−barrier/kT), with any zero-point term above, and with no entropy or tunnelling. They are for atoms that already lie as at that end, so the supply of a reactant isn't in them. A barrier under 0.15 eV has none, nor has a path with no top between its ends, or an end that is held or that lies over a dip. The isotope ratio is from the harmonic partition functions of the modes above. An error of 0.1 eV is a factor of 18 at 125 °C, and of 6 at 400 °C.", "forward at 125 °C": {"log10_per_second": {"HSE06": -8.7, "HISS": -11.3, "r²SCAN": -7.3, "r²SCAN+rVV10": -7.0, "RPBE": -4.0}, "spread_in_decades": 7.3, "rate_over_that_with_D_for_every_moving_H": 4.2}, "forward at 400 °C": {"log10_per_second": {"HSE06": 0.4, "HISS": -1.2, "r²SCAN": 1.2, "r²SCAN+rVV10": 1.4, "RPBE": 3.2}, "spread_in_decades": 4.4, "rate_over_that_with_D_for_every_moving_H": 2.5}, "reverse at 125 °C": {"log10_per_second": {"HSE06": -14.1, "HISS": -16.5, "r²SCAN": -14.2, "r²SCAN+rVV10": -14.1, "RPBE": -12.3}, "spread_in_decades": 4.2, "rate_over_that_with_D_for_every_moving_H": 2.1}, "reverse at 400 °C": {"log10_per_second": {"HSE06": -2.8, "HISS": -4.2, "r²SCAN": -2.9, "r²SCAN+rVV10": -2.8, "RPBE": -1.8}, "spread_in_decades": 2.4, "rate_over_that_with_D_for_every_moving_H": 2.1}}, "electrons_in_HSE06": {"gap of Si, eV": 1.13, "start": {"iao_charges": {"H256": -0.11, "O257": -0.64, "H258": 0.4, "H259": 0.39, "Si8": 0.05}}, "top": {"iao_charges": {"H256": -0.21, "O257": -0.71, "H258": 0.4, "H259": 0.29, "Si8": 0.38}}, "end": {"iao_charges": {"H256": 0.0, "O257": -0.81, "H258": 0.4, "H259": 0.02, "Si8": 0.53}}}, "ends_in_HSE06": {"start": [{"atom": "H256", "bonds_angstrom": {"Si8": 1.502}}, {"atom": "O257", "bonds_angstrom": {"H259": 0.97, "H258": 0.976, "Al136": 2.009}, "bond_angles_degrees": [108.2, 111.8, 118.6]}, {"atom": "H258", "bonds_angstrom": {"O257": 0.976}}, {"atom": "H259", "bonds_angstrom": {"O257": 0.97}}, {"atom": "Si8", "bonds_angstrom": {"H256": 1.502, "Si16": 2.322, "Si15": 2.347, "Si5": 2.402}, "bond_angles_degrees": [104.1, 106.5, 108.3, 109.5, 114.1, 114.2]}], "end": [{"atom": "H256", "bonds_angstrom": {"H259": 0.744}}, {"atom": "O257", "bonds_angstrom": {"H258": 0.968, "Si8": 1.661}, "bond_angles_degrees": [114.0]}, {"atom": "H258", "bonds_angstrom": {"O257": 0.968}}, {"atom": "H259", "bonds_angstrom": {"H256": 0.744}}, {"atom": "Si8", "bonds_angstrom": {"O257": 1.661, "Si15": 2.344, "Si16": 2.359, "Si5": 2.425}, "bond_angles_degrees": [104.9, 105.7, 110.0, 111.4, 111.5, 113.0]}]}, "near_atoms_in_HSE06_angstrom": {"start": {"H259": [-0.54, -1.35, -0.04], "H256": [0.37, -0.4, 0.75], "O257": [-1.15, -1.72, -0.7], "H258": [-1.81, -1.04, -0.92], "Si8": [-0.21, -0.11, 2.11], "O123": [-2.24, 1.65, 0.27], "O215": [-0.96, 1.61, -2.39], "Si5": [-1.95, 1.52, 1.85], "O246": [-0.84, -0.97, -3.09], "Al218": [0.2, 0.5, -3.31], "Al160": [-2.53, 1.5, -1.45], "O223": [1.91, 0.48, -2.67], "O184": [1.38, -2.28, -1.96], "O203": [3.43, -0.62, -0.73], "Al150": [2.61, -1.1, -2.11], "Si16": [1.56, 0.83, 3.28], "Al136": [-0.39, -2.58, -2.35], "Si15": [-1.18, -1.97, 3.16], "O119": [3.28, 2.11, 0.45], "O135": [-3.19, 0.03, -2.03], "O121": [2.25, -3.26, 0.58], "Si1": [2.73, 2.44, 2.0], "O222": [-0.04, -4.07, -1.38], "O117": [1.77, 3.65, 1.3], "O195": [-2.66, -2.81, -2.55], "Al255": [1.78, -3.84, -0.99], "Al140": [-2.9, -1.13, -3.27], "O125": [-2.59, -3.78, 0.46], "O118": [-3.93, -1.83, 1.43], "Si7": [-2.89, -3.03, 1.84], "O207": [2.6, 3.16, -2.28], "Al182": [2.86, 3.73, -0.45], "O124": [-0.48, 4.82, 0.55], "Si6": [0.4, 4.55, 1.86], "O185": [-0.05, 4.25, -2.43], "Al229": [-3.04, -3.9, -1.18], "Si23": [-2.43, -0.65, 4.69], "Al226": [-4.44, -3.49, -3.44]}, "top, those over 0.1 Å from the start": {"H259": [0.0, 0.0, 0.0], "H256": [0.5, 0.77, 0.54], "O257": [-0.57, -1.01, 0.21], "H258": [-1.51, -0.98, -0.05], "Si8": [-0.29, -0.1, 1.86], "O123": [-2.35, 1.66, 0.24], "O246": [-0.75, -0.95, -2.96], "O184": [1.44, -2.36, -2.11], "Si16": [1.51, 0.75, 3.17], "Al136": [-0.38, -2.64, -2.44], "O135": [-3.29, 0.16, -2.18], "O195": [-2.34, -2.68, -2.32], "Al140": [-2.82, -1.13, -3.19], "O125": [-2.52, -3.68, 0.44], "Al226": [-4.62, -3.54, -3.55]}, "end, those over 0.1 Å from the start": {"H259": [0.81, 1.56, -0.28], "H256": [0.38, 2.17, -0.3], "O257": [0.27, -0.74, 0.46], "H258": [1.02, -1.35, 0.48], "Si8": [-0.22, -0.21, 1.96], "O246": [-0.77, -0.95, -2.96], "O184": [1.43, -2.35, -2.09], "Si16": [1.52, 0.79, 3.2], "Al136": [-0.4, -2.64, -2.44], "O135": [-3.34, 0.18, -2.24], "O195": [-2.36, -2.69, -2.34], "Al140": [-2.83, -1.13, -3.2], "O125": [-2.51, -3.67, 0.44], "Al226": [-4.61, -3.54, -3.54]}}, "other_routes_in_r²SCAN": ["Its top lies 0.36 eV under the given one's, and in it Si8–O257 doesn't change as named.", "Its top lies 0.10 eV over the given one's.", "Its top lies 0.11 eV over the given one's."], "run_times": ["r²SCAN relaxation in our DFT code (255 atoms): 63 s on 16 vCPUs (AMD EPYC).", "r²SCAN single point with a search for lower states in our DFT code, 4 runs (255 to 258 atoms): 122 to 154 s each on 16 vCPUs (AMD EPYC, Intel Xeon).", "sketches of the reaction's routes from a model of springs: 4 s on 2 vCPUs (AMD EPYC).", "searches for saddles and their ends with a learned potential, and not DFT (258 atoms): 125 s on one shared H100.", "r²SCAN single point in our DFT code, 4 runs (258 atoms): 38 to 83 s each on 16 vCPUs (AMD EPYC, Intel Xeon, Intel Xeon 6975P-C).", "r²SCAN relaxation of a reaction's end in our DFT code, 8 runs (258 atoms): 109 to 573 s each on 16 vCPUs (AMD EPYC, AMD EPYC 9755, Intel Xeon).", "r²SCAN elastic band in our DFT code, 4 runs (258 atoms): 769 to 1,626 s each on 16 vCPUs (AMD EPYC, Intel Xeon).", "HSE06 relaxation in our DFT code (255 atoms): 289 s on 16 vCPUs (AMD EPYC).", "HSE06 single point with a search for lower states in our DFT code (255 atoms): 433 s on 32 vCPUs (AMD EPYC).", "HSE06 relaxation of a reaction's end in our DFT code (258 atoms): 330 s on 16 vCPUs (AMD EPYC).", "HSE06 relaxation of a reaction's end in our DFT code (258 atoms): 16 s on one H100.", "HSE06 elastic band in our DFT code (258 atoms): 111 s on one H100.", "HSE06 single point with a search for lower states in our DFT code, 3 runs (258 atoms): 32 to 33 s each on one H100.", "HISS single point with a search for lower states in our DFT code, 3 runs (258 atoms): 47 to 50 s each on one H100.", "HISS single point with a search for lower states in our DFT code (255 atoms): 512 s on 32 vCPUs (AMD EPYC).", "RPBE single point with a search for lower states in our DFT code, 4 runs (255 to 258 atoms): 77 to 220 s each on 16 vCPUs (AMD EPYC, Intel Xeon).", "r²SCAN+rVV10 single point with a search for lower states in our DFT code, 4 runs (255 to 258 atoms): 89 to 202 s each on 16 vCPUs (AMD EPYC, Intel Xeon).", "r²SCAN displacements of hydrogen in our DFT code, 3 runs (258 atoms): 213 to 241 s each on 16 vCPUs (AMD EPYC)."]}